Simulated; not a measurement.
{"formula": "Ti3Rh2Au3", "space_group": "P-62m", "property": "relaxed structure and formation energy", "method": {"name": "r²SCAN", "program": "our DFT code", "known_error": "On alloys and other crystals with few anions or none in our tests, it missed measured formation enthalpies by 0.05 eV per atom and volumes by 1.5% on average. Its competing phases and elements may have used any of our builds. Put on one zero, their energies agreed within 0.13 meV per atom in nine of ten, but about one magnetic run in fifty ended in another state."}, "notes": ["A learned potential took the relaxation's first steps, and DFT finished it. No distortion of lower symmetry was looked for, except any that an order of spins or orbitals brings, so the crystal may be unstable against one.", "The values with spin–orbit coupling rest on a further run, with no atom moved. All the others leave it out. In our tests on six compounds, our DFT code and VASP differed by 0.01 eV per atom on average in the coupling's effect on the formation energy.", "The hull is built from a list of measured and predicted phases of these elements, in the same method. Most of those were relaxed by a learned potential and then loosely by DFT, which in a few left the potential's cell as it was.", "In our tests the cohesive energies of 22 transition metals missed by 0.4 eV per atom on average, and a compound carries its elements' errors in proportion.", "The states at the Fermi level are averaged over about 0.1 eV.", "The formation energy is relative to ω-Ti (lower in r²SCAN than its usual form), fcc Rh and fcc Au.", "Our list of phases has no other structure of this formula, so none was compared."], "values": {"formation_energy_eV_per_atom": -0.614, "energy_above_hull_meV_per_atom": 30, "cohesive_energy_eV_per_atom": 5.01, "band_gap_eV": 0.0, "states_at_fermi_level_per_eV_per_atom": 0.73, "unenhanced_sommerfeld_coefficient_mJ_per_K2_per_mol_of_atoms": 1.73, "density_g_per_cm3": 12.13, "volume_Å3_per_atom": 16.09, "magnetic_order": "none", "formation_energy_with_spin_orbit_eV_per_atom": -0.633, "band_gap_with_spin_orbit_eV": 0.0, "states_at_fermi_level_with_spin_orbit_per_eV_per_atom": 0.74, "dimensions_of_bonding": 3, "is_polar": false, "nearest_neighbours_Å": {"Ti–Rh": 2.6, "Rh–Au": 2.79}, "neighbours": {"Ti": "4 Rh at 2.60 Å, 6 Au (2 at 2.92 and 4 at 2.94 Å) and 2 Ti at 2.97 Å", "Rh": "6 Ti at 2.60 Å, 3 Au at 2.79 Å and 2 Rh at 2.97 Å", "Au": "2 Rh at 2.79 Å, 4 Au (2 at 2.85 and 2 at 2.97 Å) and 6 Ti (2 at 2.92 and 4 at 2.94 Å)"}, "lowest_mixture_of_other_formulas": [{"formula": "TiAu2", "space_group": "Cmcm", "share_of_atoms": 0.562, "formation_energy_eV_per_atom": -0.489, "structure_is_from": "our own calculations"}, {"formula": "Ti3Rh4", "space_group": "P-1", "share_of_atoms": 0.438, "formation_energy_eV_per_atom": -0.841, "structure_is_from": "our own calculations"}], "energy_above_that_mixture_meV_per_atom": 30}, "structure": {"cell": {"a": 7.077, "c": 2.969}, "sites": [["Ti", "3f", 0.4122, 0, 0], ["Rh", "2d", "1/3", "2/3", 0.5], ["Au", "3g", 0.7678, 0, 0.5]], "relaxed_in": "r²SCAN", "before_relaxation": {"source": "a calculated one from the Alexandria database", "space_group": "P-62m", "cell": {"a": 7.158, "c": 2.963}, "sites": [["Ti", "3f", 0.4112, 0, 0], ["Rh", "2d", "1/3", "2/3", 0.5], ["Au", "3g", 0.7674, 0, 0.5]]}}, "notes_on_the_results": {"notes": ["No lower state came from starting with parallel or opposed spins."]}, "run_times": {"relaxation_and_ground_state": ["The learned potential PET-MAD, first guess at the structure, which DFT may not use (8 atoms): 13 s on 4 vCPUs (AMD EPYC).", "Our DFT code, r²SCAN single point, 9 runs: from 10 s (8 atoms, 300 k-points, light settings) to 29 s (16 atoms, 150 k-points, spin-polarised, light settings) on 4 vCPUs (AMD EPYC), summing to 2.7 min.", "Our DFT code, r²SCAN single point, 3 runs (16 atoms, 216 k-points, spin-polarised, light settings): 24 to 30 s each on 16 vCPUs (AMD EPYC), summing to 82 s.", "Our DFT code, r²SCAN relaxation (8 atoms, 351 k-points, 5 steps): 22 s on 4 vCPUs (AMD EPYC).", "Our DFT code, r²SCAN relaxation (8 atoms, 833 k-points, 5 steps): 12 s on 16 vCPUs (AMD EPYC).", "Our DFT code, r²SCAN single point with band energies (8 atoms, 468 k-points, bands at 176 k-points): 32 s on 4 vCPUs (AMD EPYC).", "Our DFT code, r²SCAN single point with density of states (8 atoms, 160 k-points, 1,280-point k-mesh for the density of states): 15 s on 4 vCPUs (AMD EPYC).", "Our DFT code, r²SCAN+SOC single point with density of states (8 atoms, 160 k-points, 1,280-point k-mesh for the density of states): 19 s on 16 vCPUs (AMD EPYC).", "Together these used 46 vCPU-minutes."]}}